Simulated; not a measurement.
{"formula": "Sr3Pd4Sn4", "space_group": "Immm", "property": "optical response and colour of a metal", "method": {"name": "r²SCAN", "program": "dft", "known_error": "In our tests on 21 metals, its reflectance near 633 nm missed the measured one by 4 percentage points in the median, but by 19 to 28 in copper, TiN and AuAl₂, and in an earlier test by 38 in VN."}, "notes": ["The spectrum is that of independent particles, without local fields or spin–orbit coupling. The free electrons' damping isn't calculated, but taken as 0.1 eV. The transitions between bands are smeared by 0.1 eV, and their lifetimes, which would smooth peaks and dips, are left out.", "The lowest plasmon is taken as the first energy at which ε₁ rises through zero with an ε₂ under 2, or under 5 if that zero is sharp. The strongest peak of energy loss can lie far higher. Over 8 eV ε₁ often grazes zero, so the plasmon can be many eV wide, and another zero could have counted. Its energy hasn't been tested against measurement."], "values": {"unscreened_plasma_energy_of_free_electrons_eV": 3.86, "least_unscreened_plasma_energy_over_polarisations_eV": 2.41, "polarisation_of_plasmon_and_onset": "along b", "lowest_plasmon_eV": 11.44, "interband_onset_eV": null, "reflectance_percent": {"450 nm": 45, "550 nm": 53, "633 nm": 59, "650 nm": 59}, "permittivity_at_633_nm": {"ε1": -6.2, "ε2": 8.7}, "interband_ε2": {"0.5 eV": 50, "0.75 eV": 36, "1 eV": 30, "1.25 eV": 23, "1.5 eV": 16, "2 eV": 8.2, "3 eV": 5.8, "5 eV": 5.4}, "plasmonic_quality_−ε1/ε2_at_633_nm": 0.71, "colour_CIELAB": {"L*": 78, "a*": 1, "b*": 10, "C*": 10}, "sunlight_absorbed_by_an_opaque_piece_percent": 41, "daylight_through_a_10_nm_film_percent": 44, "width_of_hyperbolic_range_eV": 0.0, "absorption_of_a_small_sphere_in_water_um2_per_um3": {"400 to 700 nm": 32, "700 to 1350 nm": 8.7}, "mean_interband_ε2_from_800_to_2500_nm": 30}, "structure": {"cell": {"a": 4.665, "b": 4.623, "c": 26.427}, "sites": [["Sr", "2a", 0, 0, 0], ["Sr", "4j", 0.5, 0, 0.351], ["Pd", "4i", 0, 0, 0.2486], ["Pd", "4j", 0.5, 0, 0.1012], ["Sn", "4i", 0, 0, 0.447], ["Sn", "4j", 0.5, 0, 0.2009]], "relaxed_in": "r²SCAN", "starting_structure": "a calculated one from the Open Quantum Materials Database"}, "ground_state": {"method": "r²SCAN", "program": "dft", "energy_above_hull_meV_per_atom": 27, "magnetic_order": "none"}, "notes_on_the_results": {"notes": ["A reflectance is a flat surface's at normal incidence, and the colour is that of its mirror reflection in daylight. They and ε are means over polarisations. The film is free-standing, and the sunlight is AM1.5G. The sphere is far smaller than the wavelength, and a value for a range is a mean over photon energy.", "The crystal is so anisotropic that the film is calculated from the whole tensor of ε, and not from its mean. The film's value is the daylight that passes through flat grains which are much wider than the wavelength, averaged over all their orientations, for unpolarised light that falls face on. A single crystal 10 nm thick would pass 39 to 48%, depending on its orientation. A film whose grains are far smaller than its thickness would pass 45%, by Bruggeman's effective medium. We haven't tested either model of the grains against a measured film, and grains of a size between them can give a value outside both.", "The free electrons' plasma energy is 3.86 eV (4.1 along a, 4.7 along b and 2.4 along c). The plasmon is given for light polarised along b, where the crystal conducts best. That polarisation's ε₁ first rises through zero at 3.22 eV, but with an ε₂ of 5.5 that is too damped to count as a plasmon. The lowest zero that is sharp, or has little loss, is the plasmon at 11.44 eV.", "For light polarised along b, the ε₂ of the transitions between bands is already over 1 at 0.3 eV, the lowest energy that is looked at, so no onset is given. A clear window, in which it stays under 1 just above the plasmon, is looked for only where the plasmon lies under 5 eV.", "At 633 nm, by axis, ε is 4.4 + 8.8i along a, −7.1 + 9.8i along b and −16 + 7.5i along c. Depending on the polarisation, it reflects 34% along a, 61% along b and 82% along c, a contrast of 48 points.", "Between 0.5 and 5 eV, a small sphere of it in water absorbs with its most prominent peak at 2.92 eV, where its cross-section for each volume is 51 μm² per μm³ and ε is −2.2 + 3.6i for the polarisation that absorbs most. By 5 eV that cross-section has risen further, to 74. The sphere's plasmon needs ε₁ near −3.5 and a small ε₂.", "From 4.52 eV to 7.69 eV, ε₁ is negative for one polarisation and positive for another, and that is the widest of several such stretches. But to count as hyperbolic it has to be larger in size than ε₂ in both, and no such range is 0.05 eV wide. Within that stretch it comes nearest at 4.91 eV, where ε is 1.2 + 5.0i along a, −0.21 + 5.4i along b and −1.9 + 7.3i along c."]}, "run_times": {"this_property": ["r²SCAN single point with independent-particle optics (11 atoms, 200 k-points, 197 bands, k·p interpolation between the k-points): 3.6 min on 4 vCPUs (AMD EPYC)."]}}